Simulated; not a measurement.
{"formula": "Pb4O2(SO4)(OH)2", "space_group": "P-1", "property": "orbital make-up of the electronic states", "method": {"name": "r²SCAN+rVV10, with Löwdin's projections of the states", "program": "our DFT code", "known_error": "In our tests on 61 crystals, our DFT code and VASP agreed within 0.05 eV on a centre and 1 point on a share nine times in ten, but another choice of orbitals often changes a share by 10 to 60% of itself, and typically moves a centre by 0.1 eV, or by 0.3 for an early metal's d and 0.7 for a metal's p."}, "notes": ["Our DFT code projects the states on free atoms' orbitals, made orthogonal by Löwdin's method, and our own script averages over energy, so counts and shares are approximate.", "A shell's centre is the mean energy of the middle 80% of its filled states, over all its element's atoms, and its marks are the means around their 10% and 90% points. Its count includes its share of the bonds, so a formally empty shell has one too.", "What a shell has below the lowest energy that is counted, as in the 2s bands of N, O and F, is left out, so its count can be short.", "Energies are from the valence-band top, and states are counted down to −12 eV, or −17 for Pb 6s. A shell may have gaps between its marks, so its centre is a mean and needn't be a level. Weight in a distant band can pull a mark far out, and the centre too.", "The shares of the highest filled and the lowest empty state are means over any states that are degenerate with them. Those within 0.3 eV can differ, since a flatter band nearby can outweigh that state.", "The rest of the states lies in shells that aren't named, such as most elements' outer s, or in no orbital, as between the atoms.", "These states are calculated without spin–orbit coupling, which would split Pb 6p.", "The remaining notes are on the crystal's structure and ground state.", "The gap in r²SCAN+rVV10 is typically 20 to 30% too narrow, by our tests."], "structure": {"cell": {"a": 6.315, "b": 7.399, "c": 10.263, "alpha": 74.94, "beta": 79.34, "gamma": 87.71}, "sites": [["Pb", "2i", 0.1775, 0.0034, 0.1804], ["Pb", "2i", 0.2305, 0.4896, 0.1768], ["Pb", "2i", 0.2297, 0.6136, 0.5327], ["Pb", "2i", 0.2476, 0.117, 0.5059], ["H", "2i", 0.1339, 0.7127, 0.8367], ["H", "2i", 0.4585, 0.8387, 0.788], ["S", "2i", 0.2956, 0.2329, 0.8258], ["O", "2i", 0.041, 0.7446, 0.7692], ["O", "2i", 0.113, 0.8986, 0.414], ["O", "2i", 0.125, 0.3051, 0.7414], ["O", "2i", 0.1399, 0.4171, 0.407], ["O", "2i", 0.2639, 0.3135, 0.9453], ["O", "2i", 0.2785, 0.0262, 0.8693], ["O", "2i", 0.3998, 0.2025, 0.2475], ["O", "2i", 0.4901, 0.7092, 0.2617]], "relaxed_in": "r²SCAN+rVV10", "starting_structure": "a calculated one from the Materials Project"}, "values": {"filled_shells": {"Pb 6s": {"electrons_per_atom": 1.8, "centre_eV": -5.68, "lower_mark_eV": -7.9, "upper_mark_eV": -0.9}, "Pb 6p": {"electrons_per_atom": 1.0, "centre_eV": -2.95, "lower_mark_eV": -6.6, "upper_mark_eV": -0.8}, "H 1s": {"electrons_per_atom": 0.3, "centre_eV": -6.08, "lower_mark_eV": -8.0, "upper_mark_eV": -4.7}, "S 3p": {"electrons_per_atom": 1.2, "centre_eV": -6.99, "lower_mark_eV": -7.6, "upper_mark_eV": -5.1}, "O 2p": {"electrons_per_atom": 4.9, "centre_eV": -3.34, "lower_mark_eV": -7.3, "upper_mark_eV": -1.2}}, "shares_within_0.3_eV_of_the_valence_band_top_percent": {"O 2p": 59, "Pb 6s": 26, "Pb 6p": 13, "the rest": 2}, "shares_within_0.3_eV_of_the_conduction_band_bottom_percent": {"Pb 6p": 72, "O 2p": 8, "H 1s": 2, "Pb 6s": 1, "the rest": 16}, "shares_of_the_highest_filled_state_percent": {"O 2p": 61, "Pb 6s": 27, "Pb 6p": 10, "the rest": 2}, "shares_of_the_lowest_empty_state_percent": {"Pb 6p": 73, "O 2p": 6, "H 1s": 2, "Pb 6s": 1, "the rest": 17}}, "ground_state": {"method": "r²SCAN+rVV10", "program": "our DFT code", "energy_above_hull_meV_per_atom": 0, "magnetic_order": "none"}, "run_times": {"this_property": ["Our DFT code, r²SCAN+rVV10 single point with density of states (30 atoms, 48 k-points, 432-point k-mesh for the density of states): 1.8 min on 16 vCPUs (AMD EPYC)."]}}